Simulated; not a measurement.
{"formula": "BaRuCl6", "space_group": "C2/c", "property": "band gap", "method": {"name": "HSE06, without phonons or spin–orbit coupling", "program": "dft", "known_error": "In our one test on a magnet of a 4d or 5d metal HSE06's gap was about 2 eV wider than the measured one, and in 44 magnetic insulators of 3d metals it missed by 0.7 eV on average."}, "notes": ["Whether the gap is direct is judged in the zone of the magnetic cell, which is twice as large as the crystal's primitive cell and folds its bands.", "The remaining notes are on the crystal's structure and ground state.", "r²SCAN+rVV10 can choose the wrong magnetic order, or give one to a crystal that really has none."], "caution": "The crystal's structure or ground state is in some doubt; see the notes after the results.", "structure": {"cell": {"a": 9.469, "b": 8.425, "c": 10.656, "beta": 93.96}, "sites": [["Ba", "4e", 0, 0.5174, 0.25], ["Ru", "4c", 0.25, 0.25, 0], ["Cl", "8f", 0.0246, 0.1795, 0.9282], ["Cl", "8f", 0.186, 0.4802, 0.5075], ["Cl", "8f", 0.1932, 0.2096, 0.2102]], "relaxed_in": "r²SCAN+rVV10", "starting_structure": "a calculated one from the Alexandria database"}, "values": {"band_gap_eV": 1.95, "gap_type": "direct", "least_direct_gap_eV": 1.95}, "ground_state": {"method": "r²SCAN+rVV10", "program": "dft", "energy_above_hull_meV_per_atom": 0, "band_gap_eV": 0.57, "magnetic_order": "antiferromagnetic"}, "notes_on_the_results": {"notes": ["The remaining notes are on the crystal's structure and ground state.", "The ground state leaves out spin–orbit coupling, which is strong on Ru, and can change or remove the moments, and with them the order and any gap."]}, "run_times": {"this_property": ["HSE06 single point with band energies (32 atoms, 12 k-points, bands at 7 k-points, spin-polarised): 2.0 min on 32 vCPUs (Intel Xeon)."]}}